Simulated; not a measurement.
{"formula": "CaNiPd3O8", "space_group": "R-3m", "property": "effective masses", "method": {"name": "r²SCAN+U without spin–orbit coupling or phonons, as the bare bands' conductivity masses, averaged over each edge's carriers at 300 K", "program": "The DFT code and BoltzTraP2 26.3.1"}, "notes": ["A carrier's mass is the harmonic mean over directions.", "The distance to the next band is the least at one k-point, among the states within 0.1 eV of the edge.", "The masses are averaged over magnetic domains.", "The moments are held in their order, which a real crystal may have lost at 300 K. Another order, even of nearly the same energy, can halve or double a heavy mass.", "These masses can depend strongly on the U, and with the same U two codes differed by a quarter in one of our tests. Real carriers in such a crystal may hop as small polarons, which are left out.", "The remaining notes are on the crystal's structure and ground state.", "In our tests on oxides of divalent Mn or Ni, the gap in r²SCAN with a U was mostly too narrow, by up to 1.8 eV.", "r²SCAN+U can choose the wrong magnetic order, or give one to a crystal that really has none."], "caution": "Some of these results are doubtful; see the notes after them.", "structure": {"cell": {"a": 6.049, "c": 16.507}, "sites": [["Ca", "3a", 0, 0, 0], ["Ni", "3b", 0, 0, 0.5], ["Pd", "9d", 0.5, 0, 0.5], ["O", "6c", 0, 0, 0.227], ["O", "18h", 0.1605, 0.8395, 0.1032]], "relaxed_in": "r²SCAN+U (U = 2.4 eV on Ni)", "starting_structure": "a calculated one, made by putting other elements into a structure from the Materials Project or the Crystallography Open Database and relaxing it with the learned potential PET-OMat"}, "values": {"electron_mass_mₑ": 1.8, "electron_masses_by_direction_mₑ": {"in the ab plane": 1.5, "along c": 3.2}, "electron_density_of_states_mass_mₑ": 5.6, "effective_density_of_conduction_states_at_300_K_per_cm3": 3.3e+20, "distance_to_the_next_conduction_band_of_its_spin_eV": 0.0, "hole_mass_mₑ": 4.8, "hole_masses_by_direction_mₑ": {"in the ab plane": 3.8, "along c": 11}, "hole_density_of_states_mass_mₑ": 6.5, "effective_density_of_valence_states_at_300_K_per_cm3": 4.2e+20, "distance_to_the_next_valence_band_of_its_spin_eV": 0.01}, "ground_state": {"method": "r²SCAN+U", "program": "dft", "energy_above_hull_meV_per_atom": 1, "magnetic_order": "antiferromagnetic"}, "notes_on_the_results": {"notes": ["The gap of these bands, 1.69 eV, is well under HSE06's, 2.92, but HSE06 can overstate the gaps of such compounds, so either may be the nearer.", "The magnetic cell is twice as large as the crystal's primitive cell. That folds the bands, so the next band can be the same one, brought from another wavevector."], "on_the_method": {"known_error": "We have no test on magnets or on bands as narrow as its holes', whose masses depend strongly on the functional and the U, and whose real carriers often hop as small polarons."}}, "run_times": {"this_property": ["r²SCAN+U single point with band energies, 7 runs (26 atoms, 108 k-points, spin-polarised): from 29 s (bands at 1 k-point) to 95 s (bands at 320 k-points) on 16 vCPUs (AMD EPYC), summing to 7.1 min.", "BoltzTraP2, band interpolation and Boltzmann transport (26 atoms, 20 bands, 681 irreducible k-points): 41 s on 4 vCPUs (AMD EPYC).", "Together these used 1.9 vCPU-hours."]}}